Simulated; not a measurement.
{"material": "amorphous SiO₂/largely crystalline HfO₂ with an oxide layer of Ba, at 10.9×10¹⁴ cations/cm²", "family": "thinner and thicker dipole layers between amorphous silica and largely crystalline hafnia", "design": {"dopant": "Ba", "codopant": null, "share": 50, "cations": 12}, "added_cations_1e14_per_cm2": {"Ba": 10.88}, "method": "Learned potentials made this structure. NEP89 quenched the two films, and PET-MAD relaxed them, and then, with every mass set to 25 u, melted the middle of the stack at 5000 K, held it at 3200 K for 4.5 ps, cooled it to 1400 K in 9 ps and then to 100 K, and relaxed it. r²SCAN at 500 eV (PAW, Γ point, dipole correction) then relaxed it for up to 12 steps, towards 0.12 eV/Å. Atoms tagged 0 stayed where the potentials put them, and those tagged 2 moved as one body. The undoped stacks' and crystalline oxides' values were calculated beforehand in the DFT code, with the same PAW files. A threshold shift is the vacuum step of a blank, which is the same stack with a layer of HfO₂, less this stack's. The blank's layer has as many cations as this one. What HSE06 adds to the blank is taken from a blank with eight. No cell was tested for whether bonds still join the silica to the hafnia.", "check_against_measurements": "At this dose the method failed its check. With La, Al and Y, mean shifts from the blank were 0.37 V off, where predicting no shift gives 0.29, though the three came out in the measured order. From the stack with no layer, which wasn't the check's zero, they were 0.20 V off. The measured values were interpolated or scaled from other doses, and the other elements and quantities are unchecked at this one. No measured shift was compared for Ba.", "limits": "There is no silicon channel, gate metal or fixed charge, and the layer was put at the interface by hand. The potentials have no explicit long-range electrostatics. PET-MAD's energies favour large dipoles more than r²SCAN's do, so it probably exaggerates differences between layers. The slab's free faces can set its gap. The melt's height is fixed by an assumed volume for each oxide, which the added thickness mostly repeats.", "note": "This is one small glass. Its step scatters from glass to glass by 0.6 to 1.2 V, depending on the layer, so only the mean of many is a prediction. A state's shares are as the DFT code divides it among the atoms, and another division would give other shares.", "zero_of_the_shifts": "The blank only adds HfO₂ to HfO₂, which should shift nothing, yet its vacuum step lies 0.41 ± 0.05 V from that of the stack with no layer, for an unknown cause. So the zero of these shifts is unsure by about that much, and those from the blank were mostly more negative than the measured ones.", "threshold_shift_of_all_cells_V": {"mean": -1.905, "standard_error": 0.092, "cells": 128, "mean_from_the_stack_with_no_layer": -1.495}, "r2SCAN": {"vacuum_step_hafnia_less_silica_eV": 2.271, "slab_gap_eV": 2.041, "highest_filled_state_shares": {"O": 0.96, "Si": 0.0, "Hf": 0.04, "Ba": 0.0}, "lowest_empty_state_shares": {"O": 0.71, "Si": 0.25, "Hf": 0.0, "Ba": 0.04}, "threshold_shift_V": -4.019, "largest_force_left_eV_per_angstrom": 0.356, "dopants": {"Ba": {"effective_coordination_number": 5.43, "oxygen_bond_angstrom": 2.684, "share_of_its_oxygens_on_Si": 0.68, "share_of_its_oxygens_on_Hf": 0.38}}, "Si_O_Si_bridges": 39, "oxygens_on_one_Si": 18, "O_O_bonds": 0}, "structure_from_the_learned_potentials": {"cell_angstrom": [10.5, 10.5, 32.0], "elements": "O Si O O O Si Si Si Si O O Si O O O O Si O O O O O O Si O Si O O O O O Si O O O O Si O O Si O O Si O Si Si O O O Si Si Si Si O Si Si O Si O O O Si Si O O O O O O O O O O Hf O O O Hf Hf Hf O O O Hf O O O O Hf Hf Hf Hf O Hf Hf O O O O O Hf Hf O O O Hf Hf Hf O O O O O O O Hf O O O O O O O Hf O O Hf Hf Hf O O Hf O O O O Hf O O O O O O Hf Ba Ba Ba Ba O O Ba O O Ba O O O Ba Ba O O Ba O Ba O Ba Ba O", "tags": "100111011111110000011000110101110111101010111000010100011101000001110001222211122121211111112122112221212221222211121112211212122111221122112212111111111111111111111111", "positions_angstrom": [[5.294, 9.366, 12.907], [4.524, 10.298, 6.154], [1.972, 4.996, 6.7], [3.424, 0.316, 9.904], [2.807, 2.732, 10.641], [8.994, 2.911, 16.608], [3.104, 3.962, 7.271], [0.657, 5.67, 11.919], [4.65, 8.497, 11.692], [1.078, 8.991, 10.194], [1.453, 6.174, 13.182], [1.56, 9.421, 11.706], [4.335, 1.262, 12.298], [7.528, 2.631, 10.288], [4.598, 0.019, 7.792], [3.506, 0.895, 5.491], [0.924, 6.164, 7.166], [7.426, 4.479, 6.547], [9.435, 8.549, 8.864], [1.722, 5.051, 10.751], [6.681, 0.46, 11.574], [1.912, 10.171, 7.096], [0.801, 6.593, 8.735], [9.848, 1.529, 6.499], [3.04, 8.672, 11.903], [9.117, 7.496, 15.593], [3.828, 8.836, 5.93], [9.014, 1.72, 12.201], [4.62, 3.964, 6.603], [10.486, 8.217, 21.148], [4.374, 4.754, 11.124], [0.158, 7.746, 9.687], [3.237, 8.404, 8.449], [2.892, 2.789, 16.223], [8.842, 9.024, 14.963], [1.906, 0.298, 15.478], [3.182, 1.244, 11.19], [7.57, 10.186, 7.748], [9.81, 3.598, 17.836], [2.565, 8.672, 6.974], [0.544, 9.11, 12.859], [9.697, 3.078, 6.905], [2.844, 1.201, 16.472], [5.317, 7.054, 11.875], [5.543, 5.442, 11.988], [2.15, 1.126, 6.374], [9.974, 0.565, 7.812], [9.91, 5.659, 6.782], [6.497, 2.114, 7.135], [3.087, 4.33, 10.324], [7.138, 0.727, 6.564], [7.958, 1.285, 11.118], [8.919, 4.444, 7.253], [8.658, 4.427, 8.872], [4.135, 9.626, 9.077], [7.297, 4.157, 9.81], [5.106, 8.943, 10.179], [5.679, 0.489, 12.893], [6.092, 4.233, 8.75], [1.781, 0.593, 11.744], [2.488, 2.455, 7.27], [8.942, 10.105, 8.63], [6.124, 3.7, 7.206], [1.508, 7.546, 6.492], [8.492, 1.073, 5.719], [6.957, 5.125, 11.07], [8.768, 0.297, 10.073], [10.293, 6.897, 11.033], [3.309, 4.565, 8.736], [6.03, 0.002, 5.618], [0.724, 1.404, 5.642], [5.673, 4.971, 13.466], [3.552, 2.675, 24.691], [5.302, 3.792, 24.972], [0.055, 5.202, 24.49], [5.296, 5.162, 26.441], [1.803, 6.106, 22.486], [6.907, 2.067, 22.553], [7.141, 7.216, 22.541], [7.055, 1.209, 26.082], [7.053, 10.452, 24.5], [7.363, 0.456, 21.378], [1.801, 10.412, 26.454], [5.366, 4.518, 20.857], [7.05, 7.926, 24.683], [2.005, 1.179, 21.684], [1.838, 3.309, 22.992], [2.219, 8.741, 22.778], [2.437, 6.971, 18.884], [3.518, 2.281, 22.427], [1.535, 9.697, 21.211], [3.617, 9.948, 18.55], [3.54, 5.202, 24.491], [0.119, 6.017, 21.492], [8.806, 3.79, 24.975], [8.799, 5.165, 26.442], [0.048, 3.874, 21.142], [8.579, 6.096, 21.727], [8.808, 10.413, 26.452], [5.303, 10.413, 26.455], [5.3, 9.043, 24.982], [3.497, 7.058, 22.524], [3.549, 10.451, 24.498], [3.754, 3.354, 20.751], [0.055, 2.675, 24.693], [3.546, 6.454, 26.076], [1.803, 3.793, 24.979], [0.178, 2.314, 22.323], [0.054, 10.453, 24.494], [0.048, 7.927, 24.686], [5.306, 2.355, 26.502], [1.795, 7.606, 26.505], [3.53, 6.847, 20.5], [5.253, 8.571, 22.824], [5.301, 3.427, 22.918], [3.554, 1.206, 26.082], [1.732, 8.975, 19.267], [8.491, 8.725, 22.931], [6.991, 8.287, 20.844], [1.805, 2.355, 26.509], [5.3, 7.603, 26.504], [2.7, 5.484, 17.612], [6.902, 3.229, 20.94], [7.047, 6.456, 26.071], [0.713, 6.086, 19.591], [7.045, 5.201, 24.486], [5.554, 9.816, 21.166], [8.8, 9.043, 24.978], [0.054, 1.204, 26.082], [8.793, 2.691, 22.954], [5.564, 10.246, 19.102], [8.845, 9.455, 21.01], [7.056, 2.676, 24.688], [8.796, 7.605, 26.503], [5.085, 0.964, 22.285], [4.283, 0.431, 16.714], [1.798, 9.043, 24.979], [3.548, 7.926, 24.692], [5.832, 4.944, 19.023], [5.4, 6.061, 22.181], [1.799, 5.163, 26.452], [8.804, 2.356, 26.509], [10.224, 0.462, 21.307], [0.048, 6.457, 26.076], [10.476, 9.79, 17.576], [6.723, 9.8, 16.483], [0.101, 2.746, 10.373], [8.432, 8.143, 12.608], [9.842, 3.14, 15.223], [8.842, 1.276, 16.757], [8.326, 5.722, 18.725], [10.096, 4.482, 12.059], [2.227, 0.916, 18.03], [5.002, 4.451, 16.645], [8.062, 7.36, 16.81], [8.872, 6.452, 14.354], [8.61, 9.823, 19.088], [2.345, 8.281, 14.93], [1.132, 4.847, 15.533], [0.191, 7.436, 16.107], [3.595, 9.813, 20.629], [7.452, 1.659, 19.015], [7.512, 3.597, 16.534], [10.146, 0.736, 14.33], [6.376, 0.963, 14.194], [1.629, 3.42, 19.041], [8.027, 4.013, 13.719], [3.511, 8.237, 17.55]]}, "structure_after_r2SCAN": {"cell_angstrom": [10.5, 10.5, 32.0], "elements": "O Si O O O Si Si Si Si O O Si O O O O Si O O O O O O Si O Si O O O O O Si O O O O Si O O Si O O Si O Si Si O O O Si Si Si Si O Si Si O Si O O O Si Si O O O O O O O O O O Hf O O O Hf Hf Hf O O O Hf O O O O Hf Hf Hf Hf O Hf Hf O O O O O Hf Hf O O O Hf Hf Hf O O O O O O O Hf O O O O O O O Hf O O Hf Hf Hf O O Hf O O O O Hf O O O O O O Hf Ba Ba Ba Ba O O Ba O O Ba O O O Ba Ba O O Ba O Ba O Ba Ba O", "tags": "100111011111110000011000110101110111101010111000010100011101000001110001222211122121211111112122112221212221222211121112211212122111221122112212111111111111111111111111", "positions_angstrom": [[5.343, 9.361, 12.84], [4.524, 10.298, 6.154], [1.972, 4.996, 6.7], [3.369, 0.299, 9.866], [2.753, 2.677, 10.59], [8.614, 2.198, 16.829], [3.104, 3.962, 7.271], [0.635, 5.612, 11.924], [4.605, 8.512, 11.672], [1.054, 8.95, 10.224], [1.344, 6.105, 13.238], [1.479, 9.376, 11.762], [4.174, 1.183, 12.314], [7.572, 2.696, 10.344], [4.598, 0.019, 7.792], [3.506, 0.895, 5.491], [0.924, 6.164, 7.166], [7.426, 4.479, 6.547], [9.435, 8.549, 8.864], [1.736, 4.996, 10.804], [6.475, 0.566, 11.368], [1.912, 10.171, 7.096], [0.801, 6.593, 8.735], [9.848, 1.529, 6.499], [3.01, 8.732, 11.911], [9.165, 6.799, 16.06], [3.828, 8.836, 5.93], [8.888, 1.579, 12.261], [4.62, 3.964, 6.603], [10.078, 7.592, 21.239], [4.402, 4.584, 11.18], [0.132, 7.724, 9.713], [3.237, 8.404, 8.449], [2.661, 2.152, 16.279], [8.703, 8.225, 15.339], [1.267, -0.145, 15.675], [3.072, 1.184, 11.165], [7.57, 10.186, 7.748], [9.314, 2.543, 18.257], [2.565, 8.672, 6.974], [0.47, 8.984, 12.89], [9.697, 3.078, 6.905], [2.416, 0.596, 16.586], [5.101, 7.008, 11.759], [5.552, 5.465, 11.922], [2.15, 1.126, 6.374], [9.974, 0.565, 7.812], [9.91, 5.659, 6.782], [6.497, 2.114, 7.135], [3.091, 4.271, 10.335], [7.138, 0.727, 6.564], [7.868, 1.262, 11.105], [8.919, 4.444, 7.253], [8.658, 4.427, 8.872], [4.135, 9.626, 9.077], [7.309, 4.183, 9.806], [5.104, 8.956, 10.164], [5.612, 0.5, 12.778], [6.092, 4.233, 8.75], [1.662, 0.553, 11.701], [2.488, 2.455, 7.27], [8.942, 10.105, 8.63], [6.124, 3.7, 7.206], [1.508, 7.546, 6.492], [8.492, 1.073, 5.719], [6.94, 5.235, 10.972], [8.724, 0.341, 10.036], [10.282, 6.824, 11.018], [3.309, 4.565, 8.736], [6.03, 0.002, 5.618], [0.724, 1.404, 5.642], [5.905, 5.174, 13.41], [3.111, 2.04, 24.822], [4.861, 3.157, 25.104], [-0.386, 4.567, 24.622], [4.854, 4.528, 26.572], [1.361, 5.474, 22.67], [6.483, 1.419, 22.712], [6.694, 6.586, 22.693], [6.614, 0.574, 26.213], [6.611, 9.817, 24.631], [6.939, -0.178, 21.508], [1.36, 9.778, 26.585], [4.923, 3.854, 21.067], [6.608, 7.291, 24.814], [1.572, 0.536, 21.804], [1.4, 2.655, 23.116], [1.786, 8.118, 22.895], [1.983, 6.338, 18.976], [3.076, 1.616, 22.601], [1.13, 9.059, 21.325], [3.218, 9.299, 18.674], [3.099, 4.568, 24.622], [-0.294, 5.405, 21.658], [8.364, 3.156, 25.106], [8.358, 4.531, 26.574], [-0.413, 3.267, 21.315], [8.15, 5.48, 21.877], [8.366, 9.778, 26.583], [4.861, 9.779, 26.586], [4.858, 8.409, 25.114], [3.049, 6.421, 22.674], [3.108, 9.816, 24.63], [3.331, 2.684, 20.903], [-0.387, 2.041, 24.824], [3.104, 5.819, 26.207], [1.361, 3.158, 25.11], [-0.256, 1.672, 22.468], [-0.387, 9.818, 24.626], [-0.393, 7.292, 24.817], [4.865, 1.721, 26.633], [1.353, 6.971, 26.637], [3.019, 6.188, 20.63], [4.817, 7.942, 22.958], [4.86, 2.786, 23.044], [3.112, 0.572, 26.213], [1.357, 8.356, 19.322], [8.061, 8.093, 23.045], [6.546, 7.657, 20.972], [1.364, 1.721, 26.64], [4.859, 6.968, 26.635], [2.303, 4.811, 17.736], [6.494, 2.597, 21.098], [6.606, 5.821, 26.202], [0.305, 5.409, 19.744], [6.604, 4.567, 24.618], [5.116, 9.187, 21.34], [8.359, 8.409, 25.11], [-0.387, 0.57, 26.214], [8.363, 2.014, 23.085], [5.136, 9.667, 19.236], [8.413, 8.812, 21.152], [6.615, 2.042, 24.819], [8.354, 6.971, 26.634], [4.658, 0.319, 22.442], [3.704, -0.438, 16.645], [1.357, 8.409, 25.11], [3.106, 7.292, 24.823], [5.43, 4.284, 19.226], [4.956, 5.435, 22.322], [1.358, 4.529, 26.584], [8.362, 1.722, 26.64], [9.797, -0.179, 21.385], [-0.393, 5.823, 26.207], [10.114, 9.426, 17.8], [6.495, 8.509, 17.33], [0.028, 2.66, 10.566], [8.465, 7.167, 13.05], [9.588, 2.523, 15.548], [8.267, 0.591, 16.77], [8.023, 4.735, 19.11], [9.99, 4.499, 12.097], [1.927, 0.395, 18.192], [4.614, 3.779, 16.979], [8.163, 6.563, 17.3], [9.049, 5.657, 14.89], [8.121, 9.172, 19.193], [2.197, 8.021, 15.139], [0.916, 4.3, 15.59], [0.243, 6.93, 16.511], [3.18, 9.167, 20.752], [6.987, 1.047, 19.168], [7.229, 3.072, 16.715], [9.5, 0.15, 14.45], [6.352, 1.144, 13.97], [1.242, 2.805, 19.276], [7.724, 3.48, 14.073], [3.321, 7.538, 17.767]]}, "run_times": ["melt and quench of 2 cells with the learned potential PET-MAD, 64 runs (168 atoms): 2,013 to 5,289 s each on 4 vCPUs (AMD EPYC, Intel Xeon).", "r²SCAN relaxation, 127 runs (168 atoms): 137 to 1,746 s each on 16 vCPUs (AMD EPYC, Intel Xeon).", "HSE06 single point, 4 runs (168 atoms): 495 to 1,125 s each on 16 vCPUs (AMD EPYC, Intel Xeon).", "r²SCAN relaxation (168 atoms): 643 s on 16 vCPUs (AMD EPYC)."]}